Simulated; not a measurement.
{"formula": "RaSrMn2O6", "space_group": "P6_3/mmc", "property": "altermagnetism and spin splitting", "method": {"name": "r²SCAN+U (U = 1.7 eV on Mn)", "program": "dft", "known_error": "Its classing of a given order agreed with a second analysis for all 137 antiferromagnets in our tests, so it is as sure as the calculated order and structure."}, "notes": ["These values belong to the calculated collinear order, which may well not be the real one, and another order would have others.", "The values leave out spin–orbit coupling.", "The remaining notes are on the crystal's structure and ground state.", "Nearly all the compounds of Ra from which the hull is built are copies of like elements' compounds, so a missing competing phase is likelier than usual.", "In our tests on oxides, the gap in r²SCAN with a U missed measured ones by 0.5 eV on average, and was about as often too wide as too narrow.", "r²SCAN+U can choose the wrong magnetic order, or give one to a crystal that really has none."], "structure": {"cell": {"a": 5.64, "c": 9.128}, "sites": [["Ra", "2a", 0, 0, 0], ["Sr", "2c", "1/3", "2/3", 0.25], ["Mn", "4f", "1/3", "2/3", 0.6113], ["O", "6g", 0.5, 0, 0], ["O", "6h", 0.812, 0.624, 0.25]], "relaxed_in": "r²SCAN+U (U = 1.7 eV on Mn)", "starting_structure": "a guess, made by putting other elements into another crystal's structure, with its cell estimated from like compounds, by learned potentials and a fit to DFT's volumes"}, "values": {"is_altermagnet": false, "largest_spin_moment_within_a_sphere_μB": 2.57, "best_other_order_less_best_altermagnet_meV_per_magnetic_atom": -52}, "ground_state": {"method": "r²SCAN+U", "program": "dft", "energy_above_hull_meV_per_atom": 31, "magnetic_order": "antiferromagnetic"}, "notes_on_the_results": {"notes": ["In the calculated order, spins are parallel out to 2.53 Å, and opposed in all of the Mn–Mn pairs at 3.84 Å. The real crystal's pattern can be another.", "It isn't an altermagnet, since an inversion takes one spin's atoms to the other's, which makes the two spins' bands the same at every k-point. Of the orders that were searched, the best altermagnet lies 52 meV per Mn higher. That compares the best order of each sort on the structure and k-points of the search's rougher runs, and so leaves out what each gains by relaxing."]}}